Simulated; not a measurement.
{"formula": "BaZn3Sn3", "space_group": "R-3m", "property": "plasma frequency and Fermi velocity", "method": {"name": "r²SCAN", "program": "The DFT code and BoltzTraP2 26.3.1", "known_error": "In our tests on 28 metals, its plasma frequencies missed the measured ones by 13% in the median and were mostly too high, most of all in the magnets Fe and FeSn, at 1.7 and 2.6 times the measured."}, "notes": ["BoltzTraP2 interpolated the bands from 16270 irreducible k-points. The sums over the Fermi surface are at 300 K, without spin–orbit coupling. The plasma frequency is Drude's, unscreened. All electrons are taken to have one mean free path λ, which isn't calculated. Correlations that make electrons heavier are left out.", "The remaining notes are on the crystal's structure and ground state.", "r²SCAN puts grey tin, the reference for Sn, about 0.1 eV per atom too far below white tin, the metal (against the real difference in Mehl et al., arXiv:2010.07168). So a metal's formation energy can be about 0.1 eV too high for each Sn atom, as our fit to measured intermetallics also finds, with a wide scatter. That changes its energy above the hull only where elemental Sn is a competing phase."], "values": {"plasma_frequency_eV": 2.25, "rms_fermi_velocity_1e5_m_per_s": 3.81, "resistivity_times_mean_free_path_1e-16_ohm_m2": 40.5, "lowest_plasma_frequency_eV": 1.4, "highest_plasma_frequency_eV": 2.57, "resistivity_times_mean_free_path_along_best_axis_1e-16_ohm_m2": 32.1, "resistivity_times_mean_free_path_along_worst_axis_1e-16_ohm_m2": 85.5}, "structure": {"cell": {"a": 6.792, "c": 27.568}, "sites": [["Ba", "6c", 0, 0, 0.1997], ["Zn", "18h", 0.1258, 0.8742, 0.6837], ["Sn", "18h", 0.1552, 0.8448, 0.0821]], "relaxed_in": "r²SCAN", "starting_structure": "a calculated one from the Alexandria database"}, "ground_state": {"method": "r²SCAN", "program": "dft", "energy_above_hull_meV_per_atom": 125, "magnetic_order": "none"}, "notes_on_the_results": {"notes": ["The plasma frequency is 2.57 eV in the ab plane and 1.40 along c, with a root mean square of 2.25. On their own k-mesh, these sums have 0.35 states per eV and atom at the Fermi level.", "The resistivity times λ is 32.1 × 10⁻¹⁶ Ω m² in the ab plane and 85.5 along c, with a harmonic mean of 40.5.", "The remaining notes are on the crystal's structure and ground state.", "The crystal's relaxation began in space group R-3 with 14 atoms in the primitive cell, and ended within 0.03 Å of the higher symmetry of space group R-3m."]}, "run_times": {"this_property": ["r²SCAN single point with band energies, 22 runs (14 atoms, 196 k-points): from 11 s (bands at 35 k-points) to 3.3 min (bands at 2,034 k-points) on 16 vCPUs, summing to 38 min.", "BoltzTraP2, band interpolation and Boltzmann transport, 5 runs (14 atoms, 5 bands): from 5 s (35 irreducible k-points) to 39 s (2,098 irreducible k-points) on 4 vCPUs (Intel Xeon), summing to 64 s.", "BoltzTraP2, band interpolation and Boltzmann transport, 2 runs (14 atoms, 5 bands): 2.1 min (6,676 irreducible k-points) and 15 min (16,270 irreducible k-points) on 32 vCPUs (Intel Xeon).", "Together these used 19 vCPU-hours."]}}